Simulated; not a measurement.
{"formula": "TlInVBr6", "space_group": "P-31c", "property": "refractive index and optical absorption", "method": {"name": "r²SCAN+U+rVV10 by independent particles, moved to HSE06's gap, without excitons, local fields, phonons or spin–orbit coupling", "program": "dft", "known_error": "We have no test on magnets, and in our tests on 54 other crystals with direct gaps over 1.2 eV, it missed the refractive index measured below the gap by 3% on average."}, "notes": ["In a magnet one shift for all transitions is crude, and those within an ion's own shell, which colour many such crystals, are missing. If p, d or f levels of Tl form a band edge, spin–orbit coupling mixes them, which can brighten a weak or forbidden transition, though not one that parity forbids, and can shrink the spread between polarisations.", "The onsets share the error of HSE06's gap. In our tests on 44 magnetic insulators of 3d metals, HSE06 missed the measured gap, mostly an edge of absorption, by 0.7 eV on average, and was usually too wide.", "The remaining notes are on the crystal's structure and ground state.", "In our tests on five chlorides and bromides, the gap in r²SCAN with a U was up to 1.5 eV too narrow.", "r²SCAN+U+rVV10 can choose the wrong magnetic order, or give one to a crystal that really has none."], "caution": "Some of these results are doubtful; see the notes after them.", "structure": {"cell": {"a": 6.884, "c": 14.232}, "sites": [["Tl", "2b", 0, 0, 0], ["In", "2c", "1/3", "2/3", 0.25], ["V", "2d", "2/3", "1/3", 0.25], ["Br", "12i", 0.0056, 0.3713, 0.6423]], "relaxed_in": "r²SCAN+U+rVV10 (U = 1 eV on V)", "starting_structure": "a calculated one from the Alexandria database"}, "values": {"refractive_index_at_long_wavelengths": 2.0, "electronic_permittivity": 3.99, "refractive_index_at_589_nm": 2.09, "refractive_index_at_589_nm_by_polarisation": {"across c": 2.11, "along c": 2.05}, "birefringence_at_long_wavelengths": 0.028, "birefringence_at_589_nm": 0.063, "abbe_number": null, "onset_of_direct_absorption_at_1_per_μm_eV": 2.67, "onset_above_band_gap_eV": 0.12, "onset_of_direct_absorption_at_10_per_μm_eV": 2.83, "direct_absorption_at_589_nm_per_μm": 0, "efficiency_of_an_ideal_solar_cell_0.5_μm_thick_by_direct_absorption_percent": 7.2}, "ground_state": {"method": "r²SCAN+U+rVV10", "program": "dft", "energy_above_hull_meV_per_atom": 28, "magnetic_order": "antiferromagnetic"}, "notes_on_the_results": {"notes": ["Every transition is moved up by 0.69 eV, which makes the least direct gap 2.61 eV, as in HSE06. The band gap in HSE06 is 2.55 eV, and without phonons nothing is absorbed between the two.", "The transition across r²SCAN+U+rVV10's least direct gap is forbidden or nearly so: its Kane energy 2|p|²/m is under 0.01 eV. The first transition at that point whose mean Kane energy is 1 eV or more lies 0.98 eV higher.", "Some polarisation reaches 1 per μm at 2.64 eV, and at 2.78 eV all of them do, a spread of 0.14 eV. By axis, it is first reached at 2.66 eV across c and 2.78 eV along c.", "Up to 10 eV, the mean ε₂, smoothed by 0.1 eV, has peaks of 1.3 at 2.9 eV, 1.2 at 4.0 eV, 2.3 at 4.9 eV and 7.4 at 6.8 eV.", "The mean index rises by 0.1311 from 656 to 486 nm, for an Abbe number of 8.3, which doesn't count, since the crystal absorbs at or near those wavelengths.", "Sunlight (AM1.5G) offers 5.6 mA/cm² above the band gap of 2.55 eV, of which a film 500 nm thick on a mirror, with no reflection at its front, absorbs 3.5 by direct transitions. With only the radiative loss of a perfect absorber with that gap, a film's efficiency would be 7.2%.", "The order of its spins splits polarisations that the given structure makes alike, so the spread of the onsets is unsure, and the birefringence may owe something to that order."]}, "run_times": {"this_property": ["HSE06 single point with band energies (36 atoms, 4 k-points, bands at 7 k-points, spin-polarised): 3.3 min on 32 vCPUs (Intel Xeon).", "r²SCAN+U+rVV10 single point with independent-particle optics (36 atoms, 54 k-points, 383 bands, k·p interpolation between the k-points, spin-polarised): 7.8 min on 16 vCPUs (Intel Xeon).", "r²SCAN+U+rVV10 single point with independent-particle optics (36 atoms, 54 k-points, 1 k-point for the optics, 90 empty bands, spin-polarised): 1.8 min on 16 vCPUs (Intel Xeon).", "Together these used 4.3 vCPU-hours."]}}